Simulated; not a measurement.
{"formula": "Y4Al2O9", "space_group": "P2_1/c", "property": "point defect", "of": {"defect": "interstitial Al"}, "method": {"name": "r²SCAN supercell at one k-point, searched from several starting structures in PBEsol, corrected for its size, and set against HSE06's band edges", "program": "VASP 6.6.1, with our DFT code for the band edges and the permittivity, and pydefect 0.10.1 for the correction", "known_error": "This sort of defect wasn't checked systematically, but donors' levels deeper than 0.1 eV were 0.4 eV from measured ones on average, and anion vacancies' 0.6 eV; formation energies were 0.5 eV off for Schottky and Frenkel pairs, nearly all in halides, and a like calculation of neutral oxygen vacancies was 0.8 eV off."}, "notes": ["Charges from +3 to +1 were calculated, in a supercell of 120 atoms whose images lie 11.2 Å apart. There, at one mean-value k-point, away from Γ, VASP relaxed eight defect structures with PBEsol, and then, with r²SCAN, the best at each charge that the defect held. A relaxation stops, often at its first step in the second functional, once it is predicted to gain under 4 meV more in the first or 8 meV in the second, and that gain is counted. One that runs out of steps may have up to 50 meV left. The size correction (after Kumagai and Oba) uses a static permittivity of 11.9 to 15.7 by axis.", "The remaining notes are on the crystal's structure and ground state.", "The gap in r²SCAN is typically 20 to 30% too narrow, by our tests."], "caution": "Some of these results are doubtful; see the notes after them.", "values": {"host_band_gap_eV": 6.04, "stable_charges": [3, 1], "further_charges_may_be_stable": true, "transition_levels": [{"charges": "+3/+1", "above_valence_band_eV": 4.27, "below_conduction_band_eV": 1.76}], "formation_energy_with_fermi_level_at_valence_band_top_eV": {"+3": -10.82, "+2": -6.15, "+1": -2.27}, "formation_energy_with_fermi_level_in_mid_gap_eV": -1.76, "growth_for_these_energies": {"favours_the_defect": "most", "chemical_potentials_from_elements_at_0_K_eV": {"Al": -0.19}, "in_equilibrium_with": ["the phases into which the crystal would decompose, in its place", "solid Y₂O₃ from the Materials Project", "solid YAlO₃ from the Materials Project", "solid YAl₂ from the Materials Project"]}, "opposite_growth": {"chemical_potentials_from_elements_at_0_K_eV": {"Al": -6.86}, "in_equilibrium_with": ["the phases into which the crystal would decompose, in its place", "O₂ gas at 1000 K and 1 bar", "solid Y₂O₃ from the Materials Project", "solid YAlO₃ from the Materials Project"], "adds_to_formation_energy_eV": 6.67}, "capture_of_a_carrier": {"charge_before": 1, "captures": "hole", "zero_phonon_line_eV": 3.88, "relaxation_energy_eV": 1.32, "mean_phonon_energy_meV": 68, "huang_rhys_factor": 19.3, "classical_barrier_to_nonradiative_capture_eV": 1.24, "emission_peak_if_radiative_eV": 2.56, "emission_width_at_300_K_eV": 0.76}}, "structure": {"cell": {"a": 7.373, "b": 10.47, "c": 11.136, "beta": 108.53}, "sites": [["Y", "4e", 0.0232, 0.0956, 0.3064], ["Y", "4e", 0.1624, 0.621, 0.5845], ["Y", "4e", 0.3394, 0.1272, 0.9382], ["Y", "4e", 0.476, 0.6098, 0.2146], ["Al", "4e", 0.217, 0.1798, 0.6277], ["Al", "4e", 0.3459, 0.6777, 0.886], ["O", "4e", 0.0738, 0.2349, 0.4807], ["O", "4e", 0.0777, 0.506, 0.3932], ["O", "4e", 0.2115, 0.0171, 0.653], ["O", "4e", 0.2107, 0.7366, 0.2526], ["O", "4e", 0.2309, 0.2387, 0.2687], ["O", "4e", 0.304, 0.5185, 0.8389], ["O", "4e", 0.3628, 0.731, 0.0378], ["O", "4e", 0.4334, 0.2391, 0.6163], ["O", "4e", 0.436, 0.5074, 0.608]], "relaxed_in": "r²SCAN", "starting_structure": "a measured one from the Crystallography Open Database"}, "ground_state": {"method": "r²SCAN", "program": "our DFT code", "energy_above_hull_meV_per_atom": 20, "magnetic_order": "none"}, "notes_on_the_results": {"notes": ["Aligned by the mean electrostatic potential, HSE06's valence-band top lies 0.78 eV below r²SCAN's, and its conduction-band bottom 0.23 eV above r²SCAN's, whose gap is 5.03 eV with the supercell's settings. Unless it is said below, a deep level stays put while those edges move, so its depth changes by that edge's shift.", "The level (+3/+1) takes more than one electron at once (negative U), and there the charge +2 lies 0.40 eV higher. It isn't known whether the defect can turn negative.", "At a charge of +3, it has 5 O at 1.77 to 1.91 Å. At a charge of +1, it has 3 O at 1.83 Å.", "These energies put the crystal 20 meV per atom above its competing phases of other formulas, which is within the functional's error, so it is taken as level with them, which narrows the chemical potentials' range or fixes them. From its element at 0 K, whatever else that would form, it costs 0.19 eV less.", "At a charge of +1 the defect can capture a hole from the valence-band top, which frees 3.88 eV. The atoms then move, by 2.7 amu^½ Å in mass-weighted distance, and give 1.32 eV to phonons, so the emission peaks at 2.56 eV. Of that relaxation, 0.37 eV is the correction for the cell's size, mostly for the ions' polarisation beyond it. The motion and its forces are only those within the cell. By the forces that set off that motion, the phonons' mean energy is 68 meV, and so the Huang–Rhys factor is 19. That makes the band 0.71 eV wide at half its height in the cold, and 0.76 eV at 300 K. The two states' parabolas cross 1.2 eV up, which is the classical barrier to capture without light. Any error in HSE06's gap passes into these energies. This capture is at the level (+2/+1), 3.88 eV above the valence-band top and 2.16 eV below the conduction-band bottom. That isn't among the levels above, since the state at a charge of +2 misses being stable by 0.40 eV where it comes nearest. In that state, with one unpaired electron and 53% of the atoms' spin on one Al and one Y, it has 3 O at 1.77 Å. Stiff modes rule the phonons' mean energy, so the Huang–Rhys factor is a lower bound. The hole is taken from its band's edge, though by this method it first traps itself in this crystal, by 0.98 eV, which would lower the zero-phonon line by as much. In our tests in GaN, this method's emission peaks were 0.15 to 0.9 eV too low.", "These further numbers aren't settled. With a calculated band mass of 0.51 free-electron masses, a hydrogen-like model would bind the electron at a charge of 0 by roughly 0.037 eV.", "No charge more negative than +1 was calculated. The defect may rearrange again to take more carriers, so which of those are stable isn't known.", "These numbers aren't settled, and are only for information. With the Fermi level at the valence-band top, the formation energy came out at 3.73 eV or less at a charge of 0. A bound isn't a run's energy, but that of the next charge with a weakly bound carrier added.", "O₂ is taken as no richer than at 1000 K and 1 bar, and all else is at 0 K. With the Fermi level less than 3.61 eV above the valence-band top its energy is below zero, so it would form until it had pushed the Fermi level back.", "Each charge's spin was chosen at a k-point that splits degenerate levels, and in PBEsol unless another came close there, so a higher one may be the true one. Only its likeliest places were calculated, so a lower one may have been missed. Only the nearest neighbours are listed, so longer bonds may be left out. HSE06 often makes so wide a gap too narrow, by a few tenths of an eV or, in the widest, by over 2 eV, so levels may lie further from one edge or both than is given, and one just inside the true gap may be missed. The edges' error also passes into the formation energies of charged states, and of those with a shallow or localised carrier."]}, "run_times": {"this_property": ["Our DFT code, r²SCAN single point (60 atoms, 12 k-points): 19 s on 4 vCPUs (AMD EPYC 9R45).", "Our DFT code, HSE06 single point with band energies (60 atoms, 6 k-points, bands at 1 k-point): 3.1 min on 32 vCPUs (AMD EPYC).", "Our DFT code, r²SCAN single point with band energies (60 atoms, 24 k-points, bands at 4 k-points): 19 s on 16 vCPUs (AMD EPYC).", "Our DFT code, r²SCAN DFPT Γ-point phonons, permittivity and Born charges with their ground state (60 atoms, 12 k-points, further k-points of its own for the field's response): 4.7 min on 16 vCPUs (AMD EPYC).", "pydefect, finite-size charge corrections, 13 runs: 2 to 3 s each on 4 vCPUs, summing to 29 s.", "Its runs, timed or not, include those on the perfect crystal, and any on an element, but not those behind its hull of competing phases."]}}